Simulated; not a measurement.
{"formula": "AuNb2Se6", "space_group": "C2/m", "property": "electric field gradients and quadrupole couplings", "method": {"name": "r²SCAN+rVV10", "program": "dft", "known_error": "These runs use's own PAW data, which differ from the ground state's."}, "notes": ["The gradients are for atoms at rest. Vzz is the tensor's principal value of largest size. A coupling is the size of eQVzz/h, for the isotope's tabulated quadrupole moment Q (Stone, IAEA, INDC(NDS)-0833, 2021). A site's number counts its element's sites in the structure's order.", "Spin–orbit coupling is left out, which can move the gradients at and beside Au. In our tests it moved some heavy elements' by next to nothing, and Bi's in Bi₂Se₃ by over half."], "caution": "Some of these results are doubtful; see the notes after them.", "values": {"sites": {"Au": {"Vzz_1e21_V_per_m2": 14.5, "asymmetry": 0.22, "Vzz_axis": "along b", "isotope": "197Au", "quadrupole_coupling_size_MHz": 191, "highest_NQR_line_MHz": 96.4}, "Nb": {"Vzz_1e21_V_per_m2": 5.05, "asymmetry": 0.6, "isotope": "93Nb", "quadrupole_coupling_size_MHz": 39.1, "highest_NQR_line_MHz": 6.32}, "Se1": {"Vzz_1e21_V_per_m2": 23.2, "asymmetry": 0.24}, "Se2": {"Vzz_1e21_V_per_m2": 23.0, "asymmetry": 0.02}, "Se3": {"Vzz_1e21_V_per_m2": 3.32, "asymmetry": 0.12}}}, "structure": {"cell": {"a": 12.597, "b": 3.423, "c": 10.543, "beta": 116.24}, "sites": [["Au", "2a", 0, 0, 0], ["Nb", "4i", 0.3176, 0, 0.7083], ["Se", "4i", 0.01, 0, 0.2435], ["Se", "4i", 0.223, 0, 0.131], ["Se", "4i", 0.3413, 0, 0.46]], "relaxed_in": "r²SCAN+rVV10", "starting_structure": "a calculated one from the Alexandria database"}, "ground_state": {"method": "r²SCAN+rVV10", "program": "dft", "energy_above_hull_meV_per_atom": 20, "magnetic_order": "none"}, "notes_on_the_results": {"notes": ["By Löwdin's projections in the DFT code, Au's d orbitals hold 9.49 electrons, and dxy + dx²−y² − (dxz + dyz)/2 − dz² is −0.29, with z along the axis of Vzz. These counts move charge from anions to cations, so they compare only between sites with like neighbours, and to about 0.03 electron. A positive imbalance makes Vzz more positive, but uneven p orbitals, which aren't counted, often outweigh it.", "The gradient at Au is less sure than the known error says. Those of linear gold(I) were 11 to 38% too small, and those of square-planar gold(III) up to 1.9 mm/s off, most of all where the measured one is near zero.", "At Nb, Se1, Se2 and Se3, a coarser mesh of k-points may change the gradient by up to a quarter, or by 0.04 × 10²¹ V/m² where it is small."]}, "run_times": {"this_property": ["r²SCAN+rVV10 single point with electric field gradients (9 atoms, 2,100 k-points): 82 s on 16 vCPUs (Intel Xeon).", "r²SCAN+rVV10 single point with electric field gradients on a coarser k-mesh as a check (9 atoms, 1,080 k-points): 99 s on 4 vCPUs (Intel Xeon).", "r²SCAN+rVV10 single point (9 atoms, 432 k-points): 19 s on 16 vCPUs (AMD EPYC).", "Together these used 34 vCPU-minutes."]}}